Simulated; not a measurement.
{"material": "amorphous SiO₂/largely crystalline HfO₂ with an oxide layer of 50% C and 50% Ca", "family": "dipole layers between amorphous silica and largely crystalline hafnia", "design": {"dopant": "C", "codopant": "Ca", "share": 50}, "added_cations_1e14_per_cm2": {"C": 3.63, "Ca": 3.63}, "method": "Learned potentials made this structure. NEP89 quenched the two films, and PET-MAD relaxed them, and then, with every mass set to 25 u, melted the middle of the stack at 5000 K, held it at 3200 K for 4.5 ps, cooled it to 1400 K in 9 ps and then to 100 K, and relaxed it. r²SCAN at 500 eV (PAW, Γ point, dipole correction) then relaxed it for up to 12 steps, towards 0.12 eV/Å. Atoms tagged 0 stayed where the potentials put them, and those tagged 2 moved as one body. The undoped stacks' and crystalline oxides' values were calculated beforehand in the DFT code, with the same PAW files. A threshold shift is the vacuum step of a blank, which is the same stack with a layer of HfO₂, less this stack's. In trials with C alone, no chain of bonds joined the silica to the hafnia in 12 of 16 cells. The shift of such a cell is that of two separate faces with the oxide between them, and not of a bonded gate stack. About half of the carbon was free CO₂.", "check_against_measurements": "This method missed its check: for six elements, differences between mean shifts were 0.32 V off, where 0.25 was allowed and predicting no change gives 0.44. That supports a large change's direction, and not its size. The other quantities are unchecked. No measured shift was compared for C. No measured shift was compared for Ca.", "limits": "There is no silicon channel, gate metal or fixed charge, and the layer was put at the interface by hand. The potentials have no explicit long-range electrostatics. PET-MAD's energies favour large dipoles more than r²SCAN's do, so it probably exaggerates differences between layers. The slab's free faces can set its gap. The melt's height is fixed by an assumed volume for each oxide, which the added thickness mostly repeats.", "note": "This is one small glass. Its step scatters from glass to glass by 0.6 to 1.2 V, depending on the layer, so only the mean of many is a prediction. A state's shares are as the DFT code divides it among the atoms, and another division would give other shares.", "zero_of_the_shifts": "The blank only adds HfO₂ to HfO₂, which should shift nothing, yet its vacuum step lies 0.26 ± 0.05 V from that of the stack with no layer, for an unknown cause. So the zero of these shifts is unsure by about that much, and those from the blank were mostly more negative than the measured ones.", "threshold_shift_of_all_cells_V": {"mean": -0.777, "standard_error": 0.092, "cells": 124, "mean_from_the_stack_with_no_layer": -0.517}, "r2SCAN": {"vacuum_step_hafnia_less_silica_eV": 2.911, "slab_gap_eV": 1.345, "highest_filled_state_shares": {"O": 0.95, "Si": 0.0, "Hf": 0.05, "Ca": 0.0, "C": 0.0}, "lowest_empty_state_shares": {"O": 0.68, "Si": 0.31, "Hf": 0.0, "Ca": 0.0, "C": 0.0}, "threshold_shift_V": -4.817, "largest_force_left_eV_per_angstrom": 0.881, "dopants": {"C": {"effective_coordination_number": 2.25, "oxygen_bond_angstrom": 1.196, "share_of_its_oxygens_on_Si": 0.0, "share_of_its_oxygens_on_Hf": 0.11}, "Ca": {"effective_coordination_number": 5.31, "oxygen_bond_angstrom": 2.331, "share_of_its_oxygens_on_Si": 0.5, "share_of_its_oxygens_on_Hf": 0.5}}, "Si_O_Si_bridges": 43, "oxygens_on_one_Si": 9, "O_O_bonds": 0}, "structure_from_the_learned_potentials": {"cell_angstrom": [10.5, 10.5, 30.0], "elements": "O O O O O Si O Si O O O O Si O Si O Si O Si O O O O Si O Si Si Si O Si O O O Si O Si Si O Si Si O O Si O O Si O Si O O O O O O O Si Si O O O O Si O O O O O O Si O O Si O Hf O O O O Hf Hf O O Hf O O Hf O O Hf O Hf O O O O O Hf O Hf O O O O O O O Hf O O O Hf Hf Hf O O Hf O Hf Hf O O O Hf Hf Hf O O O O O O Hf Hf Hf O O Hf O O O O O O Hf O O O Ca O O O O C Ca C O O C Ca C Ca O O O", "tags": "00010111010101100110000000010110111000000010110111001100010111111011110112222121121122112121222212112222122121122112121222111122211211121111121211111111111111111111", "positions_angstrom": [[1.98, 3.914, 8.153], [7.871, 2.614, 8.271], [5.545, 5.747, 6.775], [5.703, 8.578, 10.723], [4.013, 0.08, 6.194], [9.675, 3.629, 17.384], [3.429, 3.106, 10.538], [0.717, 5.638, 11.781], [9.98, 6.447, 5.393], [9.57, 5.27, 17.425], [4.756, 4.007, 8.542], [5.554, 1.248, 10.748], [0.583, 4.335, 8.882], [7.273, 10.145, 9.438], [6.97, 8.495, 11.758], [0.914, 9.46, 9.132], [7.845, 2.907, 6.656], [9.618, 5.843, 11.932], [2.451, 9.979, 9.609], [8.814, 4.104, 6.134], [8.344, 1.584, 5.82], [6.611, 7.559, 8.452], [1.002, 4.284, 5.739], [5.262, 9.753, 6.811], [1.362, 9.98, 6.618], [8.335, 0.04, 6.342], [10.143, 5.045, 6.233], [6.728, 3.536, 17.308], [5.351, 8.254, 6.187], [5.612, 6.284, 12.762], [8.226, 3.191, 16.766], [2.798, 0.661, 8.446], [6.782, 5.432, 11.927], [7.092, 0.65, 10.728], [3.109, 8.495, 9.974], [9.176, 7.733, 6.031], [5.084, 4.227, 6.973], [10.095, 8.07, 7.328], [2.203, 3.553, 6.565], [0.196, 9.522, 7.684], [6.27, 3.27, 6.405], [4.989, 9.603, 8.398], [4.016, 1.625, 11.238], [9.394, 0.018, 7.598], [8.18, 1.882, 10.673], [3.455, 4.243, 9.421], [2.123, 1.965, 6.26], [3.092, 7.069, 10.767], [6.465, 5.12, 17.674], [4.001, 2.009, 12.765], [6.756, 10.362, 6.682], [8.835, 9.25, 5.414], [6.365, 7.733, 13.056], [7.407, 10.072, 11.968], [10.26, 2.956, 9.055], [2.582, 0.539, 6.847], [6.294, 7.138, 6.904], [3.251, 5.806, 9.661], [7.734, 7.048, 6.224], [8.011, 7.471, 10.97], [8.372, 4.577, 10.086], [8.18, 5.825, 11.188], [4.035, 6.721, 18.228], [1.619, 6.966, 11.437], [2.938, 0.436, 10.86], [10.331, 5.324, 7.836], [4.262, 6.593, 11.81], [0.94, 4.818, 10.343], [8.674, 3.02, 9.6], [1.278, 4.912, 13.056], [3.7, 4.014, 6.156], [6.189, 8.932, 9.235], [9.838, 10.261, 19.768], [1.838, 7.344, 23.079], [5.335, 0.661, 24.607], [0.087, 0.974, 22.781], [5.334, 3.468, 24.545], [2.023, 7.567, 21.009], [8.838, 2.094, 23.074], [5.364, 0.962, 19.327], [1.994, 8.588, 18.792], [1.835, 0.661, 24.602], [3.472, 3.528, 20.453], [5.172, 10.086, 20.829], [5.339, 8.721, 24.553], [5.338, 7.345, 23.084], [2.442, 5.09, 20.07], [3.707, 2.598, 18.671], [3.588, 10.01, 24.179], [0.217, 0.243, 14.026], [0.089, 10.012, 24.177], [7.954, 5.124, 20.092], [3.587, 0.975, 22.787], [8.838, 5.908, 24.604], [5.333, 5.907, 24.607], [7.091, 8.753, 22.602], [2.294, 2.795, 17.083], [0.087, 6.227, 22.785], [0.172, 1.546, 20.005], [5.405, 7.547, 20.821], [1.836, 5.908, 24.6], [3.587, 6.228, 22.784], [1.834, 3.468, 24.54], [7.087, 6.229, 22.792], [9.979, 3.053, 18.844], [3.581, 3.498, 22.59], [0.085, 4.757, 24.169], [5.381, 2.21, 20.954], [0.087, 8.748, 22.599], [0.107, 6.994, 19.232], [2.338, 10.161, 17.519], [3.583, 4.758, 24.171], [5.336, 2.093, 23.078], [2.55, 8.858, 15.885], [3.075, 1.058, 16.291], [7.088, 10.011, 24.183], [3.027, 3.544, 15.3], [1.836, 2.093, 23.071], [6.963, 8.934, 20.422], [1.84, 8.719, 24.548], [8.836, 3.469, 24.543], [0.082, 3.499, 22.586], [2.034, 6.396, 18.687], [5.603, 6.217, 19.263], [0.275, 8.688, 20.457], [1.25, 1.186, 18.197], [7.085, 3.502, 22.592], [7.087, 0.979, 22.793], [8.839, 8.72, 24.556], [6.625, 2.636, 18.688], [3.949, 10.194, 18.64], [7.085, 4.758, 24.176], [7.183, 3.376, 20.533], [3.316, 9.144, 20.5], [6.987, 10.406, 19.114], [8.842, 0.662, 24.604], [8.775, 6.394, 18.922], [1.748, 10.227, 20.81], [2.223, 4.861, 17.39], [8.79, 7.844, 20.849], [0.35, 3.183, 16.352], [3.596, 8.751, 22.597], [1.837, 2.344, 20.932], [8.838, 7.347, 23.084], [5.299, 4.625, 20.362], [1.165, 7.242, 16.549], [5.639, 3.16, 16.228], [3.328, 4.149, 13.224], [4.707, 9.925, 14.172], [2.819, 6.769, 15.141], [2.913, 8.981, 13.053], [7.642, 2.813, 13.789], [8.304, 3.702, 14.12], [4.392, 5.266, 16.197], [3.789, 9.438, 13.645], [7.137, 7.582, 18.802], [8.763, 2.181, 20.963], [2.186, 7.618, 15.854], [4.618, 1.774, 14.936], [0.289, 1.092, 13.242], [0.936, 5.196, 15.42], [0.36, 1.947, 12.455], [5.116, 5.414, 13.968], [8.974, 4.61, 14.39]]}, "structure_after_r2SCAN": {"cell_angstrom": [10.5, 10.5, 30.0], "elements": "O O O O O Si O Si O O O O Si O Si O Si O Si O O O O Si O Si Si Si O Si O O O Si O Si Si O Si Si O O Si O O Si O Si O O O O O O O Si Si O O O O Si O O O O O O Si O O Si O Hf O O O O Hf Hf O O Hf O O Hf O O Hf O Hf O O O O O Hf O Hf O O O O O O O Hf O O O Hf Hf Hf O O Hf O Hf Hf O O O Hf Hf Hf O O O O O O Hf Hf Hf O O Hf O O O O O O Hf O O O Ca O O O O C Ca C O O C Ca C Ca O O O", "tags": "00010111010101100110000000010110111000000010110111001100010111111011110112222121121122112121222212112222122121122112121222111122211211121111121211111111111111111111", "positions_angstrom": [[1.98, 3.914, 8.153], [7.871, 2.614, 8.271], [5.545, 5.747, 6.775], [5.72, 8.544, 10.729], [4.013, 0.08, 6.194], [9.794, 3.246, 17.467], [3.441, 3.022, 10.486], [0.712, 5.544, 11.844], [9.98, 6.447, 5.393], [9.7, 4.898, 17.465], [4.756, 4.007, 8.542], [5.556, 1.208, 10.78], [0.583, 4.335, 8.882], [7.265, 10.146, 9.437], [6.986, 8.444, 11.78], [0.914, 9.46, 9.132], [7.845, 2.907, 6.656], [9.61, 5.78, 11.979], [2.452, 9.965, 9.644], [8.814, 4.104, 6.134], [8.344, 1.584, 5.82], [6.611, 7.559, 8.452], [1.002, 4.284, 5.739], [5.262, 9.753, 6.811], [1.362, 9.98, 6.618], [8.335, 0.04, 6.342], [10.143, 5.045, 6.233], [6.866, 3.12, 17.356], [5.351, 8.254, 6.187], [5.629, 6.244, 12.825], [8.37, 2.793, 16.813], [2.798, 0.661, 8.446], [6.741, 5.42, 11.875], [7.094, 0.623, 10.764], [3.07, 8.463, 10.03], [9.176, 7.733, 6.031], [5.084, 4.227, 6.973], [10.095, 8.07, 7.328], [2.203, 3.553, 6.565], [0.196, 9.522, 7.684], [6.27, 3.27, 6.405], [4.989, 9.603, 8.398], [4.02, 1.608, 11.287], [9.394, 0.018, 7.598], [8.183, 1.858, 10.668], [3.491, 4.229, 9.482], [2.123, 1.965, 6.26], [3.083, 7.041, 10.866], [6.558, 4.695, 17.716], [3.981, 2.03, 12.788], [6.756, 10.362, 6.682], [8.835, 9.25, 5.414], [6.412, 7.684, 13.077], [7.428, 10.018, 11.955], [10.26, 2.956, 9.055], [2.582, 0.539, 6.847], [6.294, 7.138, 6.904], [3.298, 5.783, 9.742], [7.734, 7.048, 6.224], [8.032, 7.437, 10.98], [8.376, 4.556, 10.091], [8.181, 5.792, 11.23], [4.266, 6.301, 18.419], [1.614, 6.884, 11.515], [2.947, 0.408, 10.88], [10.331, 5.324, 7.836], [4.257, 6.644, 11.918], [0.931, 4.82, 10.332], [8.674, 3.01, 9.614], [1.246, 4.716, 13.052], [3.7, 4.014, 6.156], [6.19, 8.93, 9.254], [10.082, 9.881, 19.865], [2.081, 6.923, 23.167], [5.578, 0.24, 24.695], [0.33, 0.553, 22.869], [5.577, 3.047, 24.633], [2.285, 7.135, 21.046], [9.081, 1.673, 23.162], [5.6, 0.527, 19.382], [2.187, 8.216, 18.87], [2.078, 0.24, 24.69], [3.712, 3.085, 20.576], [5.413, 9.67, 20.888], [5.582, 8.3, 24.641], [5.581, 6.924, 23.172], [2.642, 4.634, 20.288], [3.895, 2.303, 18.71], [3.831, 9.588, 24.266], [0.345, -0.389, 16.021], [0.332, 9.59, 24.265], [8.083, 4.722, 20.088], [3.83, 0.554, 22.875], [9.081, 5.488, 24.692], [5.576, 5.486, 24.695], [7.334, 8.332, 22.69], [2.422, 2.459, 17.255], [0.33, 5.806, 22.873], [0.353, 1.195, 20.137], [5.673, 7.134, 20.922], [2.079, 5.486, 24.688], [3.83, 5.807, 22.872], [2.077, 3.047, 24.628], [7.33, 5.808, 22.88], [10.129, 2.692, 18.928], [3.824, 3.076, 22.678], [0.328, 4.336, 24.257], [5.614, 1.776, 21.017], [0.33, 8.327, 22.687], [0.349, 6.596, 19.307], [2.456, 9.793, 17.616], [3.826, 4.337, 24.259], [5.579, 1.672, 23.166], [2.901, 8.449, 15.986], [3.08, 0.734, 16.321], [7.332, 9.59, 24.271], [3.17, 3.288, 15.465], [2.079, 1.672, 23.159], [7.2, 8.528, 20.513], [2.083, 8.298, 24.636], [9.079, 3.048, 24.631], [0.325, 3.078, 22.674], [2.3, 6.012, 19.0], [5.874, 5.778, 19.406], [0.509, 8.31, 20.55], [1.466, 0.866, 18.361], [7.328, 3.081, 22.68], [7.33, 0.558, 22.881], [9.082, 8.299, 24.644], [6.802, 2.232, 18.744], [4.099, 9.884, 18.697], [7.328, 4.338, 24.264], [7.377, 2.954, 20.624], [3.553, 8.762, 20.602], [7.207, 9.971, 19.153], [9.085, 0.241, 24.692], [9.003, 6.037, 19.038], [1.989, 9.801, 20.949], [2.289, 4.576, 17.563], [9.024, 7.415, 20.904], [0.485, 2.816, 16.443], [3.839, 8.33, 22.685], [2.074, 1.921, 21.005], [9.081, 6.926, 23.172], [5.527, 4.202, 20.499], [1.147, 7.12, 16.352], [5.805, 2.742, 16.242], [3.318, 4.153, 13.531], [4.474, 9.751, 13.921], [2.887, 6.356, 15.182], [2.381, 8.972, 13.238], [7.054, 1.957, 13.704], [7.752, 2.87, 13.908], [4.533, 4.971, 16.413], [3.407, 9.347, 13.642], [7.366, 7.18, 18.879], [8.97, 1.769, 21.042], [2.3, 7.31, 15.841], [4.597, 1.521, 14.977], [0.345, 0.298, 15.083], [0.971, 4.941, 15.719], [0.318, 0.914, 14.097], [5.219, 5.329, 14.018], [8.463, 3.779, 14.026]]}, "run_times": ["melt and quench of 2 cells with the learned potential PET-MAD, 64 runs (164 atoms): 2,156 to 4,932 s each on 4 vCPUs (AMD EPYC, Intel Xeon).", "r²SCAN relaxation, 125 runs (164 atoms): 141 to 1,114 s each on 16 vCPUs (AMD EPYC, Intel Xeon).", "HSE06 single point, 4 runs (164 atoms): 451 to 696 s each on 16 vCPUs (AMD EPYC)."]}